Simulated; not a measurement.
{"material": "amorphous C₃₅Si₃₁H₁₈N₁₆ at 2.638 g/cm³", "nominal_atomic_percent": {"C": 35.0, "H": 18.0, "N": 16.0, "Si": 31.0}, "how_its_cells_were_made": "Learned potentials (NEPs) cooled 6 melts of about 114 atoms (starting temperature 3900 to 4000 K) at 8.6 to 35 K/ps, at the stated density. Of several coolings of each, the amorphous one of lowest energy was annealed by the learned potential PET-MAD. The amorphous ones were 6 from NEP89. VASP, in r²SCAN+rVV10 without spin, then relaxed each glass's atoms at 0 K. Springs hindered gas molecules from forming while it was hot. The density is an input. So fast a quench leaves far more dangling bonds than a real film has, and the composition may really crystallise or unmix.", "cell": "Number 1 of 6. One cell's values scatter about the glass's.", "atoms_in_the_cell": {"C": 39, "H": 20, "N": 18, "Si": 35}, "structure": {"method": "A learned potential's quench, last relaxed in r²SCAN+rVV10 by our DFT code.", "cubic_cell_side_angstrom": 10.276, "positions_angstrom": {"C": [[8.57, 1.9, 8.04], [2.74, 5.66, 0.88], [6.53, 6.84, 7.63], [7.4, 1.74, 6.82], [4.63, 5.3, 5.83], [1.93, 4.5, 7.21], [0.01, 2.6, 2.44], [8.06, 3.05, 4.42], [1.41, 0.2, 4.47], [7.31, 9.32, 0.6], [5.01, 9.17, 9.26], [5.54, 1.2, 2.36], [6.45, 0.54, 6.9], [7.4, 5.98, 4.57], [8.85, 8.36, 5.57], [8.2, 2.32, 0.97], [9.52, 7.28, 3.0], [5.54, 6.67, 0.18], [3.42, 3.34, 3.76], [7.08, 4.4, 9.4], [0.11, 0.19, 6.63], [5.04, 3.59, 1.12], [8.19, 1.88, 5.46], [0.24, 4.11, 2.51], [6.77, 3.37, 3.6], [8.73, 8.67, 6.95], [2.62, 0.99, 2.04], [0.62, 0.27, 9.62], [0.12, 8.51, 2.51], [0.3, 7.98, 3.88], [9.38, 1.91, 1.7], [4.96, 5.95, 2.98], [5.15, 0.91, 6.17], [9.48, 9.71, 7.42], [1.56, 3.04, 10.11], [10.01, 8.8, 4.95], [2.14, 2.98, 4.37], [0.42, 9.93, 5.37], [1.33, 8.53, 1.68]], "H": [[5.73, 0.71, 3.31], [9.75, 9.4, 2.46], [9.56, 0.83, 1.72], [2.41, 6.57, 1.39], [2.37, 0.38, 4.96], [4.48, 0.05, 6.09], [7.3, 0.01, 1.11], [1.55, 9.68, 3.76], [4.62, 1.71, 6.68], [6.8, 2.64, 6.95], [2.7, 5.93, 10.09], [6.48, 9.41, 3.64], [8.11, 8.71, 1.01], [0.54, 2.87, 9.72], [5.88, 3.12, 4.18], [8.16, 0.92, 4.93], [6.86, 9.94, 6.41], [5.31, 0.48, 1.59], [5.38, 1.27, 5.16], [8.82, 2.78, 3.71]], "N": [[3.27, 8.33, 3.98], [2.27, 5.75, 4.08], [9.59, 5.69, 7.9], [10.17, 4.97, 5.29], [2.26, 1.93, 7.51], [7.72, 5.54, 1.8], [10.24, 5.56, 0.46], [4.1, 3.96, 8.57], [6.43, 8.4, 3.76], [8.35, 7.05, 9.69], [7.63, 9.63, 9.4], [4.47, 8.72, 1.88], [6.12, 1.87, 9.35], [1.45, 7.15, 6.31], [3.56, 6.79, 8.08], [2.61, 9.43, 7.74], [7.48, 4.54, 6.6], [0.95, 7.6, 9.03]], "Si": [[5.57, 8.49, 0.62], [3.66, 5.19, 7.32], [6.65, 5.2, 3.15], [1.95, 7.34, 4.59], [2.16, 7.76, 7.74], [7.74, 8.0, 8.34], [9.15, 0.33, 8.97], [3.31, 9.76, 9.39], [9.72, 2.01, 6.53], [4.83, 7.79, 3.31], [3.9, 5.09, 4.22], [1.38, 1.66, 3.29], [7.76, 2.68, 9.53], [7.94, 7.58, 4.13], [2.89, 9.23, 2.37], [1.07, 4.56, 4.07], [6.14, 0.27, 8.72], [1.6, 2.95, 6.23], [6.62, 2.62, 1.91], [8.46, 4.65, 5.21], [9.44, 5.63, 2.0], [2.49, 3.33, 8.54], [1.29, 4.53, 0.94], [7.83, 5.32, 8.01], [1.35, 8.84, 10.21], [4.51, 5.44, 1.26], [0.59, 5.64, 6.72], [1.52, 0.45, 7.89], [1.98, 1.23, 0.29], [6.31, 5.81, 6.06], [9.97, 6.5, 9.37], [5.4, 3.45, 9.57], [7.2, 5.89, 0.21], [4.04, 2.33, 2.28], [5.08, 7.27, 8.71]]}}, "density": {"method": "It's an input.", "g_per_cm3": 2.64}, "pressure": {"method": "The static pressure at that density, in r²SCAN+rVV10 by our DFT code.", "known_error": "It was within 1.5 GPa of VASP's in 19 films. It depends on the quench, and isn't a prediction of a deposited film's stress.", "gpa": 3.0}, "thermal_conductivity": {"method": "Calculated by the harmonic theory of Allen and Feldman, in r²SCAN+rVV10 without spin, by our plane-wave PAW DFT code. That relaxed the cell's atoms again at its volume, to 0.003 eV/Å, and found its force constants by perturbation theory, at 500 eV and the k-point (¼, ¼, ¼). They were interpolated to 4×4×4 wavevectors. The long-ranged forces of the Born charges are left out in this cell, where the filled and empty levels at that k-point, which may be a defect's, lie within 0.5 eV, and the levels there are smeared by 0.05 eV. A mode's diffusivity sums its couplings to the others by the heat flux, and we gave that sum's delta function a Gaussian's standard deviation of 1.9 meV, which is four spacings of the lower half of the modes. The modes have Bose–Einstein statistics, and the structure is frozen at every temperature. Anharmonicity, the long free paths of sound waves, any electrons' heat and a film's interfaces are left out.", "known_error": "It failed its check, and can read far too low. For 17 films of silicon nitride, silicon and carbon at room temperature, it gave a median 0.7 of the measured value, and 0.4 to 1.0 for eight in ten. It told them apart no better than one constant does. Hydrogenated silicon came out at a third of the measured value, and a bulk diamond-like carbon at under a tenth. Three carbon films read 0.8 to 1.5 at room temperature, and 0.4 to 0.9 at 100 K.", "cautions": ["Some of these results are doubtful; see the notes after them."], "at_300_k_w_per_m_k": 1.19, "along_x_y_and_z_at_300_k_w_per_m_k": [1.29, 1.04, 1.23], "by_temperature_w_per_m_k": {"100 K": 0.471, "150 K": 0.747, "200 K": 0.946, "250 K": 1.09, "300 K": 1.19, "400 K": 1.31, "500 K": 1.38, "600 K": 1.43}, "notes_on_the_results": {"cautions": ["In this cell, halving or doubling the Gaussian changes the value at 100 K by 20%."]}}, "run_times": ["r²SCAN+rVV10 relaxation, perturbation theory and Allen–Feldman sums in our DFT code (112 atoms): 496 s on 16 vCPUs (AMD EPYC)."]}